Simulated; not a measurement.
{"film": "amorphous Hf₂Si₂O₅N₂", "guest": "Li", "charge": "+1", "method": "Plane-wave PAW DFT in our DFT code, at Γ, in fixed periodic cells with one added atom of the guest. Many starts were proposed by a learned potential, and r²SCAN found every structure here, with a cutoff of 330 eV, coarse grids and a held total spin. Energies are single points at those structures, with a free spin and the program's search for lower electronic states, in r²SCAN, r²SCAN+rVV10 and PBEsol at 570 eV, and in HSE06 and DD-PBE0 at 510 eV. (The cutoffs are smooth, and the program's warnings quote their upper ends, 10% higher.) Another method may prefer another site, spin or path than r²SCAN's. DD-PBE0 is PBE0 with 1/ε∞ of exact exchange, here 0.27. A full shell with a wide gap was tested for a magnetic state only in r²SCAN. There is no spin–orbit coupling, and no thermal or zero-point term. A cell's highest filled and lowest empty Kohn–Sham levels are given where they lie at the guest, shifted for its images, which can put them outside the gap.", "cells": "The film is modelled by 6 periodic cells, with no surface, which were chosen from 12 for a low energy, a wide gap and few dangling bonds. First the learned potential PET-MAD-S 1.6 quenched them from the melt at a median rate of about 70 K/ps, with springs to keep hot anions from pairing. r²SCAN, in an earlier build of our DFT code, then aged each by keeping whichever of over 100 local disturbances lowered it, and r²SCAN+rVV10 relaxed it to zero stress. This record uses 2 of them.", "check_against_measurements": "This film and charge haven't been checked. In the method's main check, which it missed, singly charged ions' barriers in SiO₂ and As₂Se₃ were about a quarter too low. Six looser comparisons were from 56% too low to 31% too high, and four disputed or doubtful measurements were missed by factors of 2 to 9.", "known_errors": "Cells' barriers scatter by a median 21% of their mean. A missed chain leaves a barrier too high, and a missed site too low. Searched twice as hard from another seed, 11 barriers under 2.8 eV moved by a mean of 7% (37% at worst). Higher ones are usually too high: 11 moved by a mean of 12% (39% at worst), mostly downwards. The RPA, at r²SCAN's structures, differed from 113 full shells' barriers by a mean of 4%, and VASP's r²SCAN from 14 barriers by 1%. In cells four times as large, 9 barriers at charge +1 moved by a mean of 1.4%, and 3 other saddles weren't found again. Real films have rarer and deeper traps, and other defects, than a few small cells do.", "film_alone": {"atoms_in_a_cell": {"Hf": 20, "N": 20, "O": 50, "Si": 20}, "density_g_per_cm3": 6.31, "r²SCAN_permittivity_at_Γ_as_a_median_of_three_cells": {"static": 11.9, "optical": 3.76}, "gap_at_Γ_eV": {"r²SCAN": 3.48, "r²SCAN+rVV10": 3.44, "PBEsol": 3.03, "HSE06": 4.38, "DD-PBE0": 5.3}}, "definitions": "A cell's barrier is the highest top on the lowest chain of hops found that takes the guest from its lowest site to a site at least 10 Å away, and counts from the lowest site. The search, in r²SCAN, pulled the guest from the low sites in many directions, ran elastic bands between some of them, converged the saddles that mattered, and relaxed to both sides of each. The other methods were run only at the first site and r²SCAN's one or two highest tops, so they can miss their own highest. It's that atom's own barrier, with no field and no other defect. The charge is the whole cell's, and the barrier has no correction for its images. The film's strain energy is that of its atoms as they stand, with the guest taken away, over the untouched film. Its lasting change compares the last site with the first, each emptied and relaxed. Two of the film's atoms count as bonded up to 0.33 Å over their covalent radii's sum, unless both are Si, Ge, B or P and they share two or more N, O or C neighbours. A bond is listed as broken or made only if their distance also changes by over 0.5 Å, and a metal's contacts with metals, Si or Ge aren't listed.", "this_charge's_mean_energy_over_the_stablest_at_mid-gap_eV": {"r²SCAN": 0.0, "HSE06": 0.0}, "mean_barrier_eV": {"r²SCAN": 1.77, "r²SCAN+rVV10": 1.8, "PBEsol": 1.67, "HSE06": 1.71, "DD-PBE0": 1.72}, "methods_spread_percent_of_r²SCAN's": 7, "methods_agree_on_the_cells'_order": true, "rates": {"about": "log₁₀ of the rate a second of such a move, from each method's mean barrier, with an assumed prefactor of 10¹³ a second, no field, and the film and the charge unchanged. An error of 0.2 eV is 1.5 powers of ten at 400 °C.", "100 °C": {"r²SCAN": -10.9, "r²SCAN+rVV10": -11.3, "PBEsol": -9.6, "HSE06": -10.1, "DD-PBE0": -10.2, "r²SCAN's_slowest_and_fastest_cells": [-16.5, -5.4]}, "400 °C": {"r²SCAN": -0.3, "r²SCAN+rVV10": -0.5, "PBEsol": 0.5, "HSE06": 0.2, "DD-PBE0": 0.1, "r²SCAN's_slowest_and_fastest_cells": [-3.3, 2.8]}}, "by_cell": {"cell 1": {"search": "146 pulls and 23 bands met 43 sites and 17 converged saddles, in 5,928 force calls, of which the last 3,696 gained little or nothing.", "barrier_eV": {"r²SCAN": 2.18, "r²SCAN+rVV10": 2.22, "PBEsol": 2.04, "HSE06": 2.08, "DD-PBE0": 2.09, "RPA on r²SCAN's orbitals, at Γ only, with a screening cutoff of 400 eV": 2.19}, "r²SCAN": {"lowest_site": {"film's_bonds_changed": "none", "neighbours_Å": "O 2.09, N 2.14, O 2.23, O 2.26, O 2.52", "guest's_Bader_charge_e": 0.92, "cell's_moment_μB": 0, "film's_strain_energy_eV": 0.58, "atoms_within_3.6_Å_of_the_guest_xyz": "O -0.52 -1.57 -1.27; N 1.93 -0.15 -0.90; O -0.30 1.59 -1.54; O 0.38 0.14 2.22; O -2.43 0.55 -0.36; O -1.55 -1.79 1.35; Si -1.89 1.45 -1.62; Hf 1.64 1.36 -2.24; Si 1.68 1.12 2.41; Hf -0.11 -3.17 -0.18; Si 3.21 0.48 0.00; N 2.96 0.31 1.66; Hf 1.95 -1.74 -2.23; O 1.61 2.56 1.65; Hf -1.01 -1.05 3.15; O 1.85 -3.01 -0.54"}, "highest_top": {"distance_from_the_lowest_site_Å": 3.1, "film's_bonds_changed_since_then": "none", "neighbours_Å": "O 1.86, O 1.88, N 2.08, N 2.12, Si 2.16, O 2.52", "guest's_Bader_charge_e": 0.87, "cell's_moment_μB": 0, "highest_filled_level": {"over_the_film's_valence_edge_eV": -0.33, "share_on_the_guest": 0.01}, "film's_strain_energy_eV": 1.13, "atoms_within_3.6_Å_of_the_guest_xyz": "O -1.81 0.19 0.36; O 0.34 1.27 1.35; N 1.94 -0.50 -0.53; N -0.52 -1.60 -1.29; Si 0.88 -0.78 -1.81; Si -1.23 1.11 1.60; O 0.15 -2.00 1.53; O 0.56 0.75 -2.40; Hf -1.64 -2.00 0.53; Hf 2.37 0.98 0.81; O -1.77 0.32 2.90; Hf 2.58 -2.12 0.77; N 2.72 -0.55 2.06; O -2.04 2.51 1.40"}, "hops": [{"top_eV": 2.18, "neighbours_at_the_top_Å": "O 1.86, O 1.88, N 2.08, N 2.12, Si 2.16, O 2.52", "next_site_eV": 0.66, "neighbours_there_Å": "O 1.93, O 2.01, N 2.28, O 2.44", "guest_moves_Å": 5.4, "film's_largest_move_Å": 0.3}, {"top_eV": 1.61, "neighbours_at_the_top_Å": "O 1.84, N 1.96, N 2.00", "next_site_eV": 0.25, "neighbours_there_Å": "O 1.95, N 2.25, N 2.27, O 2.45", "guest_moves_Å": 7.6, "film's_largest_move_Å": 0.3, "lesser_sites_passed": 1}, {"top_eV": 1.4, "neighbours_at_the_top_Å": "O 1.90, O 2.27, N 2.42, O 2.53", "next_site_eV": 0.83, "neighbours_there_Å": "O 1.95, O 1.98, O 2.02, N 2.32", "guest_moves_Å": 3.8, "film's_largest_move_Å": 0.2}], "film's_bonds_changed_at_the_end": "none", "lasting_change_in_the_film_eV": 0.0}}, "cell 2": {"search": "7 paths that a learned potential proposed, 259 pulls (4 of them drawing together atoms of the film that had lost a bond) and 19 bands met 65 sites and 23 converged saddles, in 7,162 force calls, of which the last 3,591 gained little or nothing.", "barrier_eV": {"r²SCAN": 1.36, "r²SCAN+rVV10": 1.38, "PBEsol": 1.31, "HSE06": 1.34, "DD-PBE0": 1.34}, "r²SCAN": {"lowest_site": {"film's_bonds_changed": {"broken": {"Hf–O": 2, "Si–O": 1}, "made": {"Hf–O": 4, "Hf–N": 1, "Si–O": 1}}, "neighbours_Å": "O 1.82, O 1.84, O 1.85, O 1.91", "guest's_Bader_charge_e": 0.88, "cell's_moment_μB": 0, "film's_strain_energy_eV": 0.65, "atoms_within_3.6_Å_of_the_guest_xyz": "O -1.79 -0.33 -0.02; O -0.20 1.30 1.29; O 0.56 0.95 -1.49; O 1.38 -1.31 0.01; Hf 2.22 -0.45 -1.68; Si 1.25 -2.18 1.37; Hf -2.33 1.58 0.58; N 0.53 -1.32 2.69; O -1.10 2.82 -0.46; Hf -0.33 0.58 3.01; Hf -2.32 -2.10 -0.56; Hf 1.58 2.69 -0.86; Hf -1.03 1.93 -2.53; O -0.67 -3.08 -1.42; O -2.43 0.44 2.44; O 1.05 -1.17 -3.17; O -2.85 1.34 -1.67"}, "highest_top": {"distance_from_the_lowest_site_Å": 9.9, "film's_bonds_changed_since_then": {"broken": {"Hf–O": 4, "Hf–N": 1, "Si–O": 1}, "made": {"Hf–O": 2, "Si–O": 1}}, "neighbours_Å": "O 1.96, O 2.10, O 2.37, O 2.44", "guest's_Bader_charge_e": 0.92, "cell's_moment_μB": 0, "film's_strain_energy_eV": 0.75, "atoms_within_3.6_Å_of_the_guest_xyz": "O -1.33 1.32 0.58; O -1.85 -0.78 -0.61; O 1.48 -1.20 1.40; O 1.05 2.19 0.27; Si -0.12 2.07 1.36; O 0.33 0.92 2.44; Si -2.55 0.64 -0.21; Hf -1.05 -2.49 -1.39; N 0.90 -2.87 -0.49; Si 1.62 -0.06 2.59; O -0.53 1.31 -2.74; Hf 2.68 -1.88 -0.15; N -0.81 -1.52 -3.12"}, "hops": [{"top_eV": 1.35, "neighbours_at_the_top_Å": "O 1.76, O 1.79, O 1.86", "next_site_eV": 0.42, "neighbours_there_Å": "O 1.92, O 2.00, N 2.11", "guest_moves_Å": 4.8, "film's_largest_move_Å": 0.5, "lesser_sites_passed": 1}, {"top_eV": 1.1, "neighbours_at_the_top_Å": "O 1.94, O 1.99, N 2.17", "next_site_eV": 0.43, "neighbours_there_Å": "O 1.97, O 1.99, N 2.24", "guest_moves_Å": 0.4, "film's_largest_move_Å": 1.7}, {"top_eV": 0.71, "neighbours_at_the_top_Å": "O 1.76, O 1.81, O 1.95", "next_site_eV": 0.57, "neighbours_there_Å": "O 1.86, O 1.89, O 1.96", "guest_moves_Å": 2.5, "film's_largest_move_Å": 0.4}, {"top_eV": 1.05, "neighbours_at_the_top_Å": "O 1.96, N 2.31", "next_site_eV": 0.48, "neighbours_there_Å": "O 2.03, O 2.08, O 2.09, O 2.12", "guest_moves_Å": 4.7, "film's_largest_move_Å": 0.4, "lesser_sites_passed": 1}, {"top_eV": 1.36, "neighbours_at_the_top_Å": "O 1.96, O 2.10, O 2.37, O 2.44", "next_site_eV": 0.52, "neighbours_there_Å": "O 1.89, O 1.94, O 2.07, O 2.10", "guest_moves_Å": 5.0, "film's_largest_move_Å": 0.3, "lesser_sites_passed": 4}], "film's_bonds_changed_at_the_end": {"broken": {"Hf–O": 4, "Hf–N": 1, "Si–O": 1}, "made": {"Hf–O": 3, "Si–O": 1}}, "lasting_change_in_the_film_eV": 0.0}}}, "run_times": ["further relaxations at one charge, in r²SCAN at the searches' cutoff, in our DFT code, 2 runs (111 atoms): 60 to 90 s each on one H100.", "a stretch of the search for hops, in r²SCAN at the searches' cutoff, in our DFT code (111 atoms): 7,471 s on 16 vCPUs (AMD EPYC 9755).", "a stretch of the search for hops, in r²SCAN at the searches' cutoff, in our DFT code, 3 runs (111 atoms): 328 to 482 s each on one H100.", "bands that could complete a lower chain, in r²SCAN at the searches' cutoff, in our DFT code (111 atoms): 20 s on one H100.", "single points in r²SCAN, with the search for lower states, in our DFT code, 5 runs (110 to 111 atoms): 252 to 929 s each on 8 vCPUs (AMD EPYC 9755).", "single points in r²SCAN, then r²SCAN+rVV10, then PBEsol, with the search for lower states, in our DFT code, 5 runs (111 atoms): 215 to 263 s each on 8 vCPUs (AMD EPYC 9755).", "single points in HSE06, then DD-PBE0, with the search for lower states, in our DFT code, 2 runs (111 atoms): 19 s each on one H100.", "relaxations of the film with the guest taken out, in r²SCAN at the searches' cutoff, in our DFT code, 2 runs (110 atoms): 195 to 379 s each on 4 vCPUs (AMD EPYC 9755).", "single point with r²SCAN, then the RPA, in our DFT code, 2 runs (111 atoms): 41 s each on one H100.", "searches for saddles and their ends with a learned potential, and not DFT, 2 runs (111 atoms): 271 to 306 s each on one shared H100.", "saddles from proposed paths, in r²SCAN at the searches' cutoff, in our DFT code (111 atoms): 63 s on one H100.", "single points in HSE06, then DD-PBE0, with the search for lower states, in our DFT code, 3 runs (111 atoms): 295 to 394 s each on 16 vCPUs (Intel Xeon 6975P-C)."]}